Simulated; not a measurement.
{"formula": "SrCa3Ni8", "space_group": "R3m", "property": "plasma frequency and Fermi velocity", "method": {"name": "r²SCAN", "program": "The DFT code and BoltzTraP2 26.3.1", "known_error": "In our tests on 28 metals, its plasma frequencies missed the measured ones by 13% in the median and were mostly too high, most of all in the magnets Fe and FeSn, at 1.7 and 2.6 times the measured."}, "notes": ["BoltzTraP2 interpolated the bands from 290 irreducible k-points. The sums over the Fermi surface are at 300 K, without spin–orbit coupling. The plasma frequency is Drude's, unscreened. All electrons are taken to have one mean free path λ, which isn't calculated. Correlations that make electrons heavier are left out.", "These are the figures of the magnetic order that is given, and can change much with that order."], "caution": "The crystal's structure or ground state is in some doubt; see the notes after the results.", "structure": {"cell": {"a": 5.075, "c": 24.914}, "sites": [["Sr", "3a", 0, 0, 0], ["Ca", "3a", 0, 0, 0.1258], ["Ca", "3a", 0, 0, 0.4998], ["Ca", "3a", 0, 0, 0.6238], ["Ni", "3a", 0, 0, 0.3117], ["Ni", "3a", 0, 0, 0.8127], ["Ni", "9b", 0.1662, 0.8338, 0.3975], ["Ni", "9b", 0.168, 0.832, 0.8942]], "relaxed_in": "r²SCAN", "starting_structure": "a calculated one from the Alexandria database"}, "values": {"plasma_frequency_eV": 2.98, "rms_fermi_velocity_1e5_m_per_s": 2.62, "resistivity_times_mean_free_path_1e-16_ohm_m2": 16.0, "lowest_plasma_frequency_eV": 2.94, "highest_plasma_frequency_eV": 3.01, "resistivity_times_mean_free_path_along_best_axis_1e-16_ohm_m2": 15.8, "resistivity_times_mean_free_path_along_worst_axis_1e-16_ohm_m2": 16.4, "spin_polarisation_of_current_percent": 1}, "ground_state": {"method": "r²SCAN", "program": "dft", "energy_above_hull_meV_per_atom": 47, "magnetic_order": "ferromagnetic", "kind_of_order_is_decided_in_this_method": false}, "notes_on_the_results": {"notes": ["The plasma frequency is 3.01 eV in the ab plane and 2.94 along c, with a root mean square of 2.98.", "The resistivity times λ is 15.8 × 10⁻¹⁶ Ω m² in the ab plane and 16.4 along c, with a harmonic mean of 16.0.", "The mean plasma frequency is 2.12 eV for the majority spin and 2.10 eV for the minority spin, which add in squares. In these sums the two spins have 0.32 and 0.45 states per eV and atom, with root-mean-square velocities of 2.89 and 2.40 × 10⁵ m/s. With one relaxation time, the current's spin polarisation is 1%, in favour of the majority spin.", "The remaining notes are on the crystal's structure and ground state.", "The magnetic order is undecided, since the lowest states are too close to rank with confidence. DFT often gives a metal weak moments that the real one lacks, so this one's may not be real."]}, "run_times": {"this_property": ["r²SCAN single point with band energies, 5 runs (12 atoms, 500 k-points, spin-polarised): from 29 s (bands at 58 k-points) to 1.7 min (bands at 320 k-points) on 16 vCPUs (AMD EPYC), summing to 5.5 min.", "BoltzTraP2, band interpolation and Boltzmann transport, 3 runs (12 atoms): from 7 s (17 bands, 58 irreducible k-points) to 7 s (18 bands, 290 irreducible k-points) on 4 vCPUs (AMD EPYC), summing to 21 s.", "Together these used 90 vCPU-minutes."]}}